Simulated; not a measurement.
{"formula": "Cu3O3F", "space_group": "P-1", "property": "relaxed structure and formation energy", "method": {"name": "r²SCAN", "program": "dft", "known_error": "On oxides and halides in our tests, it missed measured formation enthalpies by 0.07 eV per atom and volumes by 1% on average. Its competing phases and elements may have used any of our builds. Put on one zero, their energies agreed within 0.13 meV per atom in nine of ten, but about one magnetic run in fifty ended in another state."}, "notes": ["A learned potential took the relaxation's first steps, and DFT finished it. No distortion of lower symmetry was looked for, except any that an order of spins or orbitals brings, so the crystal may be unstable against one.", "The hull is built from a list of measured and predicted phases of these elements, in the same method. Most of those were relaxed by a learned potential and then loosely by DFT, which in a few left the potential's cell as it was.", "In our tests the cohesive energies of 22 transition metals missed by 0.4 eV per atom on average, and a compound carries its elements' errors in proportion.", "A label such as Cu1 counts that element's sites, in the structure's order.", "The formation energy is relative to fcc Cu, O₂ molecules and F₂ molecules.", "Our list of phases has no other structure of this formula, so none was compared.", "A non-collinear magnetic order, of which none was calculated, may be lower.", "Its gap is called direct or indirect in the zone of the magnetic cell, which is twice as large as the crystal's primitive cell and folds its bands.", "r²SCAN can choose the wrong magnetic order, or give one to a crystal that really has none."], "caution": "Some of these results are doubtful; see the notes after them.", "values": {"formation_energy_eV_per_atom": -0.842, "energy_above_hull_meV_per_atom": 108, "cohesive_energy_eV_per_atom": 3.85, "band_gap_eV": 0.16, "gap_is_direct": false, "least_direct_gap_eV": 0.21, "density_g_per_cm3": 5.85, "volume_Å3_per_atom": 10.45, "magnetic_order": "antiferromagnetic", "kind_of_order_is_decided_in_this_method": true, "net_moment_μB_per_formula_unit": 0.0, "dimensions_of_bonding": 3, "is_polar": false, "nearest_neighbours_Å": {"Cu–O": 1.82, "Cu–F": 1.94}, "neighbours": {"Cu1": "3 O (1 at 1.86, 1 at 1.88 and 1 at 1.94 Å), 1 F at 1.95 Å and 2 Cu at 2.68 and 2.80 Å [CuO₃F square, angles 84 to 99°]", "Cu2": "4 O at 1.82 to 1.92 Å and 2 F at 2.51 and 2.64 Å", "Cu3": "3 O (1 at 1.87, 1 at 1.92 and 1 at 2.00 Å), 2 F at 1.94 and 2.71 Å and 4 Cu at 2.86 to 3.00 Å [CuO₃F square, angles 86 to 94°]", "O1": "4 Cu at 1.91 to 2.00 Å", "O2": "3 Cu (1 at 1.82, 1 at 1.86 and 1 at 1.87 Å)", "O3": "3 Cu (1 at 1.85, 1 at 1.88 and 1 at 1.92 Å)", "F": "5 Cu (2 at 1.94 to 1.95 and 3 at 2.51 to 2.71 Å, the nearest two 109° apart)"}, "lowest_mixture_of_other_formulas": [{"formula": "Cu3O4", "space_group": "P2_1/c", "share_of_atoms": 0.5, "formation_energy_eV_per_atom": -0.668, "structure_is_by_analogy": true}, {"formula": "Cu2OF2", "space_group": "C2/c", "share_of_atoms": 0.357, "formation_energy_eV_per_atom": -1.414, "structure_is_from": "our own calculations"}, {"formula": "CuO", "space_group": "C2/c", "share_of_atoms": 0.143, "formation_energy_eV_per_atom": -0.771, "structure_is_from": "the Materials Project"}], "energy_above_that_mixture_meV_per_atom": 108}, "structure": {"cell": {"a": 5.218, "b": 5.339, "c": 5.957, "alpha": 65.58, "beta": 76, "gamma": 87.61}, "sites": [["Cu", "2i", 0.0577, 0.2408, 0.0027], ["Cu", "2i", 0.1381, 0.7401, 0.4805], ["Cu", "2i", 0.4358, 0.3416, 0.2694], ["O", "2i", 0.1115, 0.5561, 0.2702], ["O", "2i", 0.2759, 0.068, 0.2206], ["O", "2i", 0.2347, 0.8299, 0.7179], ["F", "2i", 0.3808, 0.3499, 0.7297]], "relaxed_in": "r²SCAN", "before_relaxation": {"source": "a calculated one from the Alexandria database", "space_group": "P-1", "cell": {"a": 5.229, "b": 5.482, "c": 6.118, "alpha": 65.13, "beta": 75.47, "gamma": 88.28}, "sites": [["Cu", "2i", 0.0456, 0.2442, 0.003], ["Cu", "2i", 0.1426, 0.7434, 0.4817], ["Cu", "2i", 0.4311, 0.3644, 0.259], ["O", "2i", 0.1143, 0.5663, 0.2702], ["O", "2i", 0.2497, 0.093, 0.2333], ["O", "2i", 0.2509, 0.8091, 0.7284], ["F", "2i", 0.3782, 0.3304, 0.7373]]}}, "notes_on_the_results": {"notes": ["Through its 3 O and 1 F, Cu1 shares an edge with 1 Cu, and corners with 9 Cu (Cu–O/F–Cu 107 to 152°). Through its 4 O and 2 F, Cu2 shares faces with 2 Cu, edges with 3 Cu, and corners with 6 Cu (Cu–O/F–Cu 98 to 152°). Through its 3 O and 2 F, Cu3 shares faces with 2 Cu, an edge with 1 Cu, and corners with 7 Cu (Cu–O/F–Cu 98 to 130°).", "Without a U, the gap in r²SCAN of a compound with moments on an open d shell can be several times too narrow."]}, "run_times": {"relaxation_and_ground_state": ["The learned potential PET-MAD, first guess at the structure, which DFT may not use (14 atoms): 18 s on 4 vCPUs (AMD EPYC).", "r²SCAN single point (14 atoms, 72 k-points, spin-polarised): 37 s on 4 vCPUs (AMD EPYC).", "r²SCAN single point, 21 runs: from 8 s (14 atoms, 180 k-points, light settings) to 90 s (28 atoms, 384 k-points, spin-polarised) on 16 vCPUs (AMD EPYC), summing to 8.4 min.", "r²SCAN relaxation, 3 runs (spin-polarised): from 36 s (28 atoms, 75 k-points, 7 steps) to 2.0 min (14 atoms, 294 k-points, 19 steps) on 16 vCPUs (AMD EPYC), summing to 3.2 min.", "r²SCAN single point with band energies, 3 runs (28 atoms, 384 k-points, spin-polarised): from 92 s (bands at 60 k-points) to 2.2 min (bands at 236 k-points) on 16 vCPUs (AMD EPYC), summing to 5.3 min.", "Together these used 4.6 vCPU-hours."]}}